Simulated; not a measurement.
{"formula": "Ca2Fe2O5", "space_group": "Pnma", "property": "relaxed structure and ground state", "method": {"name": "r²SCAN0", "program": "dft", "in_general": "The crystal is relaxed with density functional theory in a plane-wave PAW code, using r²SCAN0, a hybrid of r²SCAN with a quarter of exact exchange, with spin. DFT starts from a learned potential's guess (PET-MAD or PET-OMat) where that lies near the starting structure, and from the starting structure too where the guess goes far. A few collinear magnetic orders are tried wherever a moment survives, and the relaxation keeps the starting symmetry unless such an order lowers it. All this is at 0 K, for perfectly ordered crystals, without zero-point energy, spin–orbit coupling, a Hubbard U or long-range dispersion forces. Here r²SCAN relaxes each crystal first and searches its magnetic orders. r²SCAN0 then relaxes it again on a coarser k-mesh, and its energy is corrected to the usual mesh by the change that r²SCAN shows between the two. In HSE06, where we tested it, that leaves an error of about 2 meV per atom in an insulator, and up to 20 in a metal. Where both functionals give a crystal no moments and a gap of over 0.15 eV, and r²SCAN shows that the coarser mesh displaces its structure, that is corrected in the same way."}, "structure": {"cell": {"a": 5.409, "b": 14.629, "c": 5.571}, "sites": [["Ca", "8d", 0.0231, 0.1076, 0.4768], ["Fe", "4a", 0, 0, 0], ["Fe", "4c", 0.0539, 0.25, 0.9344], ["O", "4c", 0.4007, 0.25, 0.8729], ["O", "8d", 0.0269, 0.6406, 0.9259], ["O", "8d", 0.2342, 0.5165, 0.2657]], "relaxed_in": "r²SCAN0", "starting_structure": "a measured one from the Crystallography Open Database", "before_relaxation": {"space_group": "Pnma", "cell": {"a": 5.425, "b": 14.784, "c": 5.593}, "sites": [["Ca", "8d", 0.0184, 0.1079, 0.4769], ["Fe", "4a", 0, 0, 0], ["Fe", "4c", 0.0538, 0.25, 0.9346], ["O", "4c", 0.4035, 0.25, 0.8797], ["O", "8d", 0.0267, 0.641, 0.9226], ["O", "8d", 0.2371, 0.5162, 0.2625]]}}, "values": {"volume_Å3_per_atom": 12.25, "density_g_per_cm3": 4.1, "formation_energy_eV_per_atom": -2.619, "band_gap_eV": 4.73, "least_direct_gap_eV": 4.82, "magnetic_order": "antiferromagnetic", "net_spin_moment_μB_per_formula_unit": 0.0, "largest_atomic_spin_moment_μB": 4.02}, "measured": ["Measured at 300 K: a = 5.425 Å, b = 14.784 Å and c = 5.593 Å (Kagomiya et al., Physical Chemistry Chemical Physics, 2017; COD 7229416). The relaxed volume is 1.7% smaller. In the measured cell, the relaxed fractional coordinates put every atom within 0.05 Å of its measured place."], "notes_on_the_results": {"notes": ["Relaxed Ca₂Fe₂O₅: space group Pnma, 36 atoms in the primitive cell, 12.25 Å³ per atom, 4.10 g/cm³", "Neighbours: Ca has 8 O at 2.31 to 3.03 Å and 2 Fe at 3.02 and 3.09 Å [1 more O at 3.37 Å]. Fe1 has 6 O (4 at 1.96 and 2 at 2.10 Å) [FeO₆ octahedron, angles 87 to 93°]. Fe2 has 4 O (2 at 1.83, 1 at 1.90 and 1 at 1.91 Å) [FeO₄ tetrahedron, angles 105 to 122°]. O1 has 2 Fe at 1.90 and 1.91 Å (126° apart) and 2 Ca at 2.34 Å. O2 has 2 Fe at 1.83 and 2.10 Å and 3 Ca (1 at 2.31, 1 at 2.50 and 1 at 3.03 Å). O3 has 2 Fe at 1.96 Å (164° apart) and 4 Ca at 2.40 to 2.75 Å. The shortest Ca–Ca distance is 3.17 Å and Fe–Fe 3.40 Å.", "Formation energy: −2.619 eV per atom, from fcc Ca (space group Fm-3m), ferromagnetic bcc Fe (space group Im-3m) and O₂ molecules.", "Magnetism: antiferromagnetic, with no net moment. Spins are opposed in all of the Fe2–Fe2 pairs at 3.40 Å and in all of the Fe1–Fe2 pairs at 3.69 Å. The spins form alternating (120) layers, 2.2 Å apart. The pairs that O bridges at over 140° are Fe–O–Fe at 3.88 Å (164°), all opposed. The moments within atomic spheres, whose radii are about 0.4 of each atom's shortest bond and so grow with it, are Fe1 ±4.02, Fe2 ±3.80, O2 ±0.12 μB. r²SCAN searched the magnetic orders from 33 collinear starts, and its best with opposed spins was then relaxed in r²SCAN0, as were parallel spins. In r²SCAN0 it lies 184 meV per Fe below them. In r²SCAN itself, the best order with opposed spins lies 304 meV per Fe below parallel spins.", "r²SCAN had relaxed the crystal to 12.33 Å³ per atom.", "Band gap (r²SCAN0): 4.73 eV, indirect, from the zone-boundary point k = (0, 0, 0.5) to the zone-boundary point k = (0.5, 0, 0). The least direct gap is 4.82 eV, at the zone-boundary point k = (0, 0, 0.5). On this structure r²SCAN's gap is 1.26 eV, and its least direct gap is 1.34 eV. Here k is in the reciprocal axes of the conventional cell."]}, "run_times": {"this_calculation": ["The learned potential PET-OMat, first guess at the structure, which DFT may not use (36 atoms): 10 s on 4 vCPUs (AMD EPYC).", "r²SCAN single point, 4 runs (36 atoms): from 35 s to 4.5 min (both of those: 12 k-points, spin-polarised) on 4 vCPUs, summing to 7.4 min.", "r²SCAN single point, 40 runs (spin-polarised): from 22 s to 3.3 min (both of those: 36 atoms, 50 k-points, light settings) on 16 vCPUs, summing to 57 min.", "r²SCAN relaxation, 3 runs (36 atoms, spin-polarised): from 2.6 min (24 k-points, 7 steps) to 11 min (100 k-points, 10 steps) on 16 vCPUs, summing to 18 min.", "r²SCAN0 single point, 4 runs (36 atoms, 12 k-points, spin-polarised): 4.7 to 8.8 min each on 16 vCPUs, summing to 26 min.", "PBEsol+U single point, 3 runs (36 atoms, 9 k-points, spin-polarised): 17 to 28 s each on 4 vCPUs (AMD EPYC), summing to 66 s.", "PBEsol+U search for the lowest filling of the orbitals (36 atoms, 9 k-points, spin-polarised, light settings): 74 s on 4 vCPUs (AMD EPYC).", "r²SCAN0 relaxation, 2 runs (36 atoms, 12 k-points, spin-polarised): 19 min (8 steps) and 28 min (7 steps) on 16 vCPUs (AMD EPYC).", "r²SCAN single point with band energies, 3 runs (36 atoms, 100 k-points, spin-polarised): from 67 s (bands at 25 k-points) to 95 s (bands at 64 k-points) on 16 vCPUs, summing to 4.2 min.", "r²SCAN0 single point with band energies (36 atoms, 18 k-points, bands at 2 k-points, spin-polarised): 21 min on 16 vCPUs (AMD EPYC).", "Together these used 47 vCPU-hours."]}}